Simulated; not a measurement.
{"formula": "YCoIrB2", "space_group": "I-4m2", "property": "electric field gradients and quadrupole couplings", "method": {"name": "r²SCAN", "program": "dft", "known_error": "These runs use's own PAW data, which differ from the ground state's."}, "notes": ["The gradients are for atoms at rest. Vzz is the tensor's principal value of largest size. A coupling is the size of eQVzz/h, for the isotope's tabulated quadrupole moment Q (Stone, IAEA, INDC(NDS)-0833, 2021).", "Spin–orbit coupling is left out, which can move the gradients at and beside Ir. In our tests it moved some heavy elements' by next to nothing, and Bi's in Bi₂Se₃ by over half.", "The remaining notes are on the crystal's structure and ground state.", "r²SCAN puts the magnetic metals Cr, Fe and Co too low in energy beside many of their compounds, so one that has been made can seem unstable, most of all where that element is among its competing phases."], "caution": "Some of these results are doubtful; see the notes after them.", "structure": {"cell": {"a": 3.689, "c": 9.534}, "sites": [["Y", "2a", 0, 0, 0], ["Co", "2c", 0, 0.5, 0.25], ["Ir", "2d", 0, 0.5, 0.75], ["B", "4e", 0, 0, 0.3514]], "relaxed_in": "r²SCAN", "starting_structure": "a calculated one from the Alexandria database"}, "values": {"sites": {"Y": {"Vzz_1e21_V_per_m2": -9.23, "asymmetry": 0.0}, "Co": {"Vzz_1e21_V_per_m2": 0.45, "asymmetry": 0.0, "isotope": "59Co", "quadrupole_coupling_size_MHz": 4.53, "highest_NQR_line_MHz": 0.971}, "Ir": {"Vzz_1e21_V_per_m2": 23.9, "asymmetry": 0.0, "Vzz_axis": "along c", "isotope": "191Ir", "quadrupole_coupling_size_MHz": 471, "highest_NQR_line_MHz": 235}, "B": {"Vzz_1e21_V_per_m2": 0.97, "asymmetry": 0.37, "isotope": "11B", "quadrupole_coupling_size_MHz": 0.952, "highest_NQR_line_MHz": 0.487}}}, "ground_state": {"method": "r²SCAN", "program": "dft", "energy_above_hull_meV_per_atom": 31, "magnetic_order": "none"}, "notes_on_the_results": {"notes": ["By Löwdin's projections in the DFT code, Ir's d orbitals hold 7.80 electrons, and dxy + dx²−y² − (dxz + dyz)/2 − dz² is −0.18, with z along the axis of Vzz. These counts move charge from anions to cations, so they compare only between sites with like neighbours, and to about 0.03 electron. A positive imbalance makes Vzz more positive, but uneven p orbitals, which aren't counted, often outweigh it.", "The gradient at Ir is less sure than the known error says.", "At Y, Co and B, a coarser mesh of k-points may change the gradient by up to a quarter, or by 0.04 × 10²¹ V/m² where it is small."]}, "run_times": {"this_property": ["r²SCAN single point with electric field gradients (5 atoms, 6,561 k-points): 78 s on 4 vCPUs (Intel Xeon).", "r²SCAN single point with electric field gradients on a coarser k-mesh as a check (5 atoms, 3,087 k-points): 41 s on 4 vCPUs (Intel Xeon).", "r²SCAN single point (5 atoms, 1,600 k-points): 16 s on 4 vCPUs (AMD EPYC).", "Together these used 9.0 vCPU-minutes."]}}